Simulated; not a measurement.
{"material": "amorphous SiO₂/largely crystalline HfO₂ with an oxide layer of 75% Nb and 25% Dy", "family": "dipole layers between amorphous silica and largely crystalline hafnia", "design": {"dopant": "Dy", "codopant": "Nb", "share": 75}, "added_cations_1e14_per_cm2": {"Dy": 1.81, "Nb": 5.44}, "method": "Learned potentials made this structure. NEP89 quenched the two films, and PET-MAD relaxed them, and then, with every mass set to 25 u, melted the middle of the stack at 5000 K, held it at 3200 K for 4.5 ps, cooled it to 1400 K in 9 ps and then to 100 K, and relaxed it. r²SCAN in our DFT code at 500 eV (PAW, Γ point, dipole correction) then relaxed it for up to 12 steps, towards 0.12 eV/Å. Atoms tagged 0 stayed where the potentials put them, and those tagged 2 moved as one body. The undoped stacks' and crystalline oxides' values were calculated beforehand in our DFT code, with the same PAW files. A threshold shift is the vacuum step of a blank, which is the same stack with a layer of HfO₂, less this stack's. The learned potential is poor for open 4f shells, so it melted Y in place of Dy, and only the DFT relaxation tells the two apart. There Dy is trivalent, with its 4f electrons held in the core, so their levels are left out of the gap.", "check_against_measurements": "This method missed its check: for six elements, differences between mean shifts were 0.32 V off, where 0.25 was allowed and predicting no change gives 0.44. That supports a large change's direction, and not its size. The other quantities are unchecked. Measured with Dy alone, in other stacks: about −0.25 V from a 1 nm cap, of which an unknown share reached the interface (Van Elshocht et al., Journal of Vacuum Science and Technology B 27, 209, 2009). No measured shift was compared for Nb.", "limits": "There is no silicon channel, gate metal or fixed charge, and the layer was put at the interface by hand. The potentials have no explicit long-range electrostatics. PET-MAD's energies favour large dipoles more than r²SCAN's do, so it probably exaggerates differences between layers. The slab's free faces can set its gap. The melt's height is fixed by an assumed volume for each oxide, which the added thickness mostly repeats.", "note": "This is one small glass. Its step scatters from glass to glass by 0.6 to 1.2 V, depending on the layer, so only the mean of many is a prediction. A state's shares are as our DFT code divides it among the atoms, and another division would give other shares.", "caution": "Some of these results are doubtful; see the notes after them.", "zero_of_the_shifts": "The blank only adds HfO₂ to HfO₂, which should shift nothing, yet its vacuum step lies 0.26 ± 0.05 V from that of the stack with no layer, for an unknown cause. So the zero of these shifts is unsure by about that much, and those from the blank were mostly more negative than the measured ones. This layer's mean shift is negative from the blank and positive from the stack with no layer, so the calculation doesn't show which way it moves a threshold.", "threshold_shift_of_all_cells_V": {"mean": -0.151, "standard_error": 0.07, "cells": 128, "mean_from_the_stack_with_no_layer": 0.113}, "r2SCAN": {"vacuum_step_hafnia_less_silica_eV": -0.916, "slab_gap_eV": 3.26, "highest_filled_state_shares": {"O": 0.95, "Si": 0.0, "Hf": 0.05, "Nb": 0.0, "Dy": 0.0}, "lowest_empty_state_shares": {"O": 0.32, "Si": 0.0, "Hf": 0.07, "Nb": 0.61, "Dy": 0.01}, "threshold_shift_V": -0.71, "largest_force_left_eV_per_angstrom": 0.095, "dopants": {"Dy": {"effective_coordination_number": 5.8, "oxygen_bond_angstrom": 2.314, "share_of_its_oxygens_on_Si": 0.23, "share_of_its_oxygens_on_Hf": 0.31}, "Nb": {"effective_coordination_number": 4.53, "oxygen_bond_angstrom": 1.917, "share_of_its_oxygens_on_Si": 0.2, "share_of_its_oxygens_on_Hf": 0.6}}, "Si_O_Si_bridges": 44, "oxygens_on_one_Si": 8, "O_O_bonds": 0}, "structure_from_the_learned_potentials": {"cell_angstrom": [10.5, 10.5, 30.0], "elements": "O Si O O O O O O O O O O O Si Si Si O O Si Si O O O O Si Si O Si Si O Si O Si O O O O Si O Si Si O O O Si O O O O O Si O O O O O O O Si O Si O Si O O Si Si Si Si O O O O Hf O O O Hf O O O Hf O O Hf O O Hf Hf O O Hf O O O O Hf O O O O Hf Hf O Hf O Hf Hf O Hf O O O Hf O O Hf O O Hf O O O Hf Hf O Hf O O O O Hf Hf O O Hf O O O O O Hf O O O O O O O Nb O Nb O Dy Nb O O Nb O Dy O O Nb O Nb O O O O O", "tags": "10011000111011110011001000001110011011000111110101101001111000011100110012112122211122112221111112212122222121121222112122112111221221122111222111111111111111111111111111", "positions_angstrom": [[7.968, 8.352, 12.538], [8.002, 7.991, 6.222], [7.133, 3.147, 7.593], [7.891, 6.584, 9.66], [10.032, 2.225, 12.423], [8.863, 3.274, 5.686], [6.727, 7.056, 5.836], [1.797, 2.548, 8.672], [3.044, 2.318, 13.926], [7.054, 5.533, 13.036], [6.244, 3.119, 12.417], [3.029, 1.208, 6.758], [9.925, 10.116, 12.334], [5.16, 9.616, 12.304], [9.791, 3.653, 11.676], [0.663, 6.175, 12.216], [7.755, 9.486, 5.561], [6.931, 1.698, 5.337], [6.915, 4.539, 11.781], [2.544, 6.547, 10.004], [6.109, 5.636, 7.969], [7.339, 0.576, 7.697], [0.162, 3.572, 10.321], [2.779, 5.827, 8.574], [5.842, 5.8, 6.382], [6.678, 1.872, 8.464], [9.803, 2.257, 8.141], [6.895, 0.259, 6.138], [4.204, 8.74, 9.552], [10.221, 4.913, 12.562], [2.111, 2.305, 15.285], [10.271, 7.116, 8.354], [10.006, 3.238, 6.823], [1.815, 0.776, 12.241], [8.289, 3.95, 11.203], [5.298, 10.439, 6.14], [6.023, 5.145, 10.572], [5.9, 1.753, 11.514], [10.113, 4.796, 7.269], [2.876, 5.554, 6.974], [8.895, 7.682, 9.012], [6.717, 1.926, 10.102], [7.756, 2.695, 17.45], [4.452, 9.64, 10.86], [9.395, 8.669, 11.854], [7.588, 7.197, 20.916], [8.03, 8.326, 7.807], [4.255, 1.796, 11.59], [1.516, 6.285, 6.389], [5.358, 8.058, 12.709], [0.251, 0.886, 11.831], [4.183, 9.732, 8.306], [6.317, 0.305, 12.175], [0.881, 2.665, 6.174], [4.234, 6.1, 6.251], [9.291, 8.668, 10.231], [3.611, 6.292, 11.201], [2.713, 8.124, 9.643], [3.268, 1.217, 12.755], [3.01, 3.944, 6.781], [10.464, 6.344, 6.93], [6.355, 4.455, 5.566], [4.367, 0.51, 7.344], [10.456, 2.017, 17.585], [0.222, 0.953, 10.207], [6.31, 6.276, 9.43], [2.219, 2.569, 7.092], [7.271, 3.165, 5.981], [0.37, 2.308, 9.352], [5.383, 7.612, 9.465], [9.401, 7.14, 5.924], [5.075, 1.674, 8.246], [6.588, 5.252, 18.735], [9.189, 10.099, 24.236], [6.595, 9.82, 20.31], [9.785, 6.652, 18.801], [5.689, 8.636, 22.842], [0.563, 3.217, 19.318], [2.189, 0.859, 22.656], [2.19, 3.384, 22.844], [7.44, 0.893, 24.611], [3.823, 8.485, 18.905], [7.386, 4.7, 20.98], [3.866, 10.051, 20.188], [7.438, 7.517, 23.132], [3.938, 6.144, 24.603], [7.183, 2.073, 20.859], [5.558, 0.892, 20.583], [2.19, 10.101, 24.237], [3.94, 8.952, 24.663], [9.187, 0.853, 22.652], [2.306, 0.833, 20.584], [4.395, 7.424, 16.975], [8.887, 7.359, 14.874], [0.317, 7.395, 21.043], [5.516, 2.158, 18.722], [7.255, 9.014, 18.694], [3.94, 0.893, 24.607], [2.19, 8.634, 22.845], [6.666, 5.915, 15.53], [5.69, 6.11, 22.65], [3.711, 3.456, 18.219], [3.939, 2.268, 23.136], [9.189, 3.379, 22.847], [5.689, 4.853, 24.232], [7.436, 3.703, 24.662], [3.938, 7.52, 23.134], [1.191, 0.159, 17.461], [7.438, 8.951, 24.659], [9.481, 7.062, 16.751], [2.89, 9.6, 17.459], [0.44, 3.7, 24.662], [2.977, 3.021, 16.424], [5.69, 10.102, 24.236], [9.191, 8.63, 22.844], [0.436, 6.141, 24.612], [9.171, 5.709, 20.614], [5.508, 10.024, 17.751], [9.193, 6.103, 22.651], [2.415, 5.805, 20.407], [2.184, 6.108, 22.653], [3.94, 3.703, 24.662], [3.303, 7.922, 14.404], [7.294, 3.423, 19.39], [0.439, 7.514, 23.137], [3.87, 2.062, 21.029], [5.856, 6.132, 20.542], [5.804, 1.555, 15.578], [0.44, 8.95, 24.663], [7.439, 6.144, 24.603], [3.98, 7.206, 20.956], [2.189, 4.852, 24.235], [7.438, 2.266, 23.137], [2.151, 7.344, 19.108], [0.595, 4.836, 20.726], [0.44, 2.265, 23.136], [5.689, 3.386, 22.841], [0.67, 2.06, 20.912], [4.197, 4.82, 19.892], [9.2, 3.973, 19.307], [5.692, 0.86, 22.655], [9.189, 4.851, 24.236], [0.437, 0.891, 24.607], [0.148, 8.737, 17.302], [9.771, 5.045, 16.57], [7.652, 7.41, 17.39], [8.23, 3.229, 14.93], [1.114, 6.161, 10.653], [0.616, 2.957, 15.124], [9.528, 3.26, 16.18], [5.68, 7.561, 19.006], [0.161, 8.32, 19.417], [4.515, 5.232, 13.927], [6.014, 3.868, 14.802], [7.222, 7.393, 14.022], [7.962, 10.457, 17.35], [4.986, 4.527, 16.94], [6.535, 1.133, 17.185], [1.166, 10.001, 19.484], [4.234, 9.339, 15.651], [1.889, 6.026, 13.23], [6.322, 8.602, 15.042], [5.85, 6.252, 17.194], [2.302, 1.802, 18.745], [3.695, 6.627, 13.153], [4.082, 10.382, 13.363], [1.885, 0.727, 15.671], [10.425, 7.58, 12.437], [2.037, 4.466, 18.708], [9.09, 9.183, 19.552]]}, "structure_after_r2SCAN": {"cell_angstrom": [10.5, 10.5, 30.0], "elements": "O Si O O O O O O O O O O O Si Si Si O O Si Si O O O O Si Si O Si Si O Si O Si O O O O Si O Si Si O O O Si O O O O O Si O O O O O O O Si O Si O Si O O Si Si Si Si O O O O Hf O O O Hf O O O Hf O O Hf O O Hf Hf O O Hf O O O O Hf O O O O Hf Hf O Hf O Hf Hf O Hf O O O Hf O O Hf O O Hf O O O Hf Hf O Hf O O O O Hf Hf O O Hf O O O O O Hf O O O O O O O Nb O Nb O Dy Nb O O Nb O Dy O O Nb O Nb O O O O O", "tags": "10011000111011110011001000001110011011000111110101101001111000011100110012112122211122112221111112212122222121121222112122112111221221122111222111111111111111111111111111", "positions_angstrom": [[8.009, 8.401, 12.482], [8.002, 7.991, 6.222], [7.133, 3.147, 7.593], [7.898, 6.592, 9.67], [10.05, 2.254, 12.427], [8.863, 3.274, 5.686], [6.727, 7.056, 5.836], [1.797, 2.548, 8.672], [3.185, 2.439, 13.857], [7.093, 5.585, 13.033], [6.279, 3.168, 12.413], [3.029, 1.208, 6.758], [9.99, 10.136, 12.327], [5.202, 9.671, 12.289], [9.825, 3.686, 11.684], [0.718, 6.199, 12.21], [7.755, 9.486, 5.561], [6.931, 1.698, 5.337], [6.946, 4.586, 11.781], [2.592, 6.547, 10.016], [6.109, 5.636, 7.969], [7.339, 0.576, 7.697], [0.168, 3.589, 10.314], [2.779, 5.827, 8.574], [5.842, 5.8, 6.382], [6.678, 1.872, 8.464], [9.803, 2.257, 8.141], [6.895, 0.259, 6.138], [4.217, 8.75, 9.556], [10.293, 4.931, 12.573], [2.321, 2.443, 15.258], [10.271, 7.116, 8.354], [10.006, 3.238, 6.823], [1.856, 0.855, 12.264], [8.327, 4.007, 11.216], [5.298, 10.439, 6.14], [6.036, 5.159, 10.572], [5.939, 1.807, 11.505], [10.113, 4.796, 7.269], [2.876, 5.554, 6.974], [8.895, 7.682, 9.012], [6.751, 1.961, 10.092], [8.014, 2.826, 17.391], [4.478, 9.658, 10.856], [9.44, 8.712, 11.806], [7.887, 7.365, 20.826], [8.03, 8.326, 7.807], [4.296, 1.832, 11.527], [1.516, 6.285, 6.389], [5.412, 8.13, 12.73], [0.294, 0.927, 11.84], [4.183, 9.732, 8.306], [6.356, 0.357, 12.16], [0.881, 2.665, 6.174], [4.234, 6.1, 6.251], [9.304, 8.712, 10.188], [3.658, 6.354, 11.23], [2.73, 8.127, 9.65], [3.327, 1.294, 12.726], [3.01, 3.944, 6.781], [10.464, 6.344, 6.93], [6.355, 4.455, 5.566], [4.367, 0.51, 7.344], [10.721, 2.176, 17.548], [0.259, 0.976, 10.22], [6.317, 6.284, 9.426], [2.219, 2.569, 7.092], [7.271, 3.165, 5.981], [0.371, 2.322, 9.351], [5.399, 7.625, 9.458], [9.401, 7.14, 5.924], [5.075, 1.674, 8.246], [6.857, 5.412, 18.672], [9.499, 10.277, 24.174], [6.887, 10.007, 20.233], [10.06, 6.814, 18.73], [5.999, 8.813, 22.781], [0.838, 3.382, 19.264], [2.499, 1.036, 22.594], [2.5, 3.562, 22.782], [7.75, 1.07, 24.55], [4.107, 8.668, 18.873], [7.668, 4.867, 20.909], [4.164, 10.231, 20.143], [7.748, 7.695, 23.07], [4.248, 6.321, 24.542], [7.471, 2.255, 20.798], [5.852, 1.074, 20.538], [2.5, 10.278, 24.175], [4.25, 9.129, 24.602], [9.497, 1.031, 22.591], [2.601, 1.006, 20.53], [4.623, 7.582, 16.962], [9.023, 7.51, 14.829], [0.63, 7.564, 20.976], [5.789, 2.305, 18.667], [7.55, 9.165, 18.65], [4.25, 1.071, 24.545], [2.5, 8.811, 22.783], [6.876, 6.026, 15.502], [6.0, 6.287, 22.589], [3.97, 3.603, 18.179], [4.249, 2.446, 23.075], [9.499, 3.556, 22.786], [6.0, 5.03, 24.171], [7.746, 3.881, 24.6], [4.248, 7.697, 23.072], [1.423, 0.331, 17.432], [7.748, 9.129, 24.597], [9.735, 7.226, 16.679], [3.133, 9.773, 17.438], [0.751, 3.878, 24.6], [3.243, 3.145, 16.363], [6.0, 10.28, 24.174], [9.501, 8.808, 22.782], [0.747, 6.319, 24.55], [9.456, 5.867, 20.551], [5.756, 10.154, 17.691], [9.503, 6.28, 22.59], [2.69, 5.98, 20.352], [2.494, 6.285, 22.592], [4.25, 3.88, 24.6], [3.372, 8.002, 14.444], [7.576, 3.583, 19.318], [0.749, 7.691, 23.076], [4.164, 2.244, 20.961], [6.142, 6.299, 20.492], [6.028, 1.714, 15.535], [0.75, 9.128, 24.602], [7.749, 6.322, 24.542], [4.274, 7.382, 20.896], [2.499, 5.029, 24.174], [7.748, 2.443, 23.076], [2.436, 7.513, 19.052], [0.878, 5.0, 20.664], [0.75, 2.443, 23.074], [5.999, 3.563, 22.78], [0.969, 2.236, 20.855], [4.48, 4.999, 19.839], [9.478, 4.134, 19.239], [6.002, 1.037, 22.593], [9.5, 5.028, 24.174], [0.747, 1.068, 24.546], [0.405, 8.904, 17.232], [9.973, 5.207, 16.507], [7.909, 7.557, 17.33], [8.428, 3.411, 14.89], [1.176, 6.125, 10.654], [0.832, 3.102, 15.096], [9.727, 3.417, 16.127], [5.963, 7.725, 18.955], [0.449, 8.478, 19.346], [4.588, 5.338, 13.984], [6.158, 4.004, 14.808], [7.338, 7.472, 14.018], [8.217, 10.606, 17.298], [5.219, 4.692, 16.915], [6.765, 1.259, 17.128], [1.441, 10.167, 19.451], [4.363, 9.465, 15.609], [1.932, 6.136, 13.247], [6.438, 8.68, 15.025], [6.092, 6.427, 17.171], [2.581, 1.963, 18.694], [3.753, 6.71, 13.19], [4.129, 10.456, 13.338], [2.112, 0.859, 15.632], [10.466, 7.604, 12.344], [2.322, 4.632, 18.658], [9.384, 9.352, 19.491]]}, "notes_on_the_results": {"known_limit": "Where our DFT code holds a lanthanide's 4f shell in the core, it uses pslibrary's PAW files with an added f projector. That projector was set by agreement with VASP, so a repeat in VASP isn't wholly independent. "}, "run_times": ["melt and quench of 2 cells with the learned potential PET-MAD, 64 runs (170 atoms): 2,602 to 6,623 s each on 4 vCPUs (AMD EPYC, Intel Xeon).", "r²SCAN relaxation in our DFT code, 128 runs (170 atoms): 112 to 731 s each on 16 vCPUs (AMD EPYC, Intel Xeon).", "HSE06 single point in our DFT code, 4 runs (170 atoms): 587 to 910 s each on 16 vCPUs (AMD EPYC, Intel Xeon)."]}